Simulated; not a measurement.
{"formula": "PaSnBr6", "space_group": "C2/m", "property": "Bader charges", "method": {"name": "r²SCAN+rVV10, with Bader's analysis of the density", "program": "our DFT code", "known_error": "In our tests on over 100 crystals, our DFT code's and VASP's mean charges of an element differed by 0.01 e in the median, and by about 0.3 e at most, in perchlorates, where our DFT code's match a calculation with all the electrons."}, "notes": ["A Bader charge is not an oxidation state: in a salt it's usually smaller, and in an alloy it also counts how the atoms share the space.", "Our own script averages the atoms' charges, and gives any maximum of the density on a bond between two like atoms of a non-metal or metalloid to those atoms.", "The values leave out spin–orbit coupling.", "The remaining notes are on the crystal's structure and ground state.", "Few compounds of Pa have been made, so a missing competing phase is likelier than usual.", "A partly filled 5f shell has several states in r²SCAN, and a calculation can end in one that is up to 0.1 eV per atom above the lowest, with another gap and another ranking of the magnetic orders.", "r²SCAN puts the filled 5f levels of protactinium too high and the empty ones too low, so the real gap may be much wider than r²SCAN's, as it was by 1.5 to 2 eV in our tests of three dioxides.", "With spin–orbit coupling a gap in r²SCAN+rVV10 is usually too narrow, so it needn't be nearer the real one than the gap without.", "r²SCAN+rVV10 can choose the wrong magnetic order, or give one to a crystal that really has none."], "caution": "The crystal's structure or ground state is in some doubt; see the notes after the results.", "values": {"mean_charges_e": {"Pa": 2.31, "Sn": 1.24, "Br": -0.59}, "mean_basin_volumes_Å3": {"Pa": 20.8, "Sn": 23.2, "Br": 39.5}}, "structure": {"cell": {"a": 7.171, "b": 11.615, "c": 7.13, "beta": 106.69}, "sites": [["Pa", "2a", 0, 0, 0], ["Sn", "2d", 0, 0.5, 0.5], ["Br", "4i", 0.2537, 0, 0.7684], ["Br", "8j", 0.2319, 0.1668, 0.2456]], "relaxed_in": "r²SCAN+rVV10", "starting_structure": "a calculated one from the Alexandria database"}, "ground_state": {"method": "r²SCAN+rVV10", "program": "our DFT code", "energy_above_hull_meV_per_atom": 30, "magnetic_order": "antiferromagnetic", "kind_of_order_is_decided_in_this_method": false}, "notes_on_the_results": {"notes": ["The remaining notes are on the crystal's structure and ground state.", "The ground state's moments on protactinium are the spins alone, without the orbital moments that spin–orbit coupling brings. The real moments on protactinium, and their order, may be quite different, or they may vanish.", "The magnetic order is undecided, since the lowest states are too close to rank with confidence.", "The gap depends on the order: in r²SCAN+rVV10 and on the same k-points, another state, with a net moment of 1.0 μB per formula unit, has a gap that is 0.13 eV narrower."]}, "run_times": {"this_property": ["Our DFT code, r²SCAN+rVV10 single point with Bader charges (16 atoms, 96 k-points, spin-polarised): 30 s on 16 vCPUs (AMD EPYC)."]}}